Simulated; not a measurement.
{"formula": "Ti3V2W(PO4)6", "space_group": "R3", "property": "relaxed structure and formation energy", "method": {"name": "r²SCAN+U (U = 1.4 eV on Ti, 1 eV on V and 3 eV on W)", "program": "dft", "known_error": "On oxides and halides with a U in our tests, it missed measured formation enthalpies by 0.03 eV per atom and volumes by 1% on average. Its competing phases and elements may have used any of our builds. Put on one zero, their energies agreed within 0.13 meV per atom in nine of ten, but about one magnetic run in fifty ended in another state."}, "notes": ["A learned potential took the relaxation's first steps, and DFT finished it. No distortion of lower symmetry was looked for, except any that an order of spins or orbitals brings, so the crystal may be unstable against one.", "The values with spin–orbit coupling rest on a further run, with no atom moved and the spins started along c. All the others leave it out.", "The hull is built from a list of measured and predicted phases of these elements, in the same method. Most of those were relaxed by a learned potential and then loosely by DFT, which in a few left the potential's cell as it was.", "The energies of the metals with a U, and of O₂, F₂ and Cl₂, each have a shift that is fitted to measured formation enthalpies.", "A label such as Ti1 counts that element's sites, in the structure's order.", "The formation energy is relative to Ti's fitted energy, V's fitted energy, W's fitted energy, black P (measured enthalpies usually start from red P or else from white P, which lies higher) and O₂'s fitted energy.", "The formation energy isn't corrected for spin–orbit coupling.", "The gap in r²SCAN+U may be too narrow, but a U on Mo or W can also open a gap in a crystal that is really a metal.", "The magnetic orders were compared without spin–orbit coupling, which is strong on W, and can change which is lowest.", "r²SCAN+U can choose the wrong magnetic order, or give one to a crystal that really has none."], "caution": "Some of these results are doubtful; see the notes after them.", "values": {"formation_energy_eV_per_atom": -2.645, "energy_above_hull_meV_per_atom": 27, "band_gap_eV": 0.95, "gap_is_direct": false, "least_direct_gap_eV": 0.96, "density_g_per_cm3": 3.7, "volume_Å3_per_atom": 12.46, "magnetic_order": "ferrimagnetic", "kind_of_order_is_decided_in_this_method": false, "net_moment_μB_per_formula_unit": 4.0, "band_gap_with_spin_orbit_eV": 0.95, "dimensions_of_bonding": 3, "is_polar": true, "nearest_neighbours_Å": {"P–O": 1.5, "Ti–O": 1.87, "W–O": 2.07, "V–O": 2.16}, "neighbours": {"Ti1": "6 O (3 at 1.99 and 3 at 2.09 Å) [TiO₆ octahedron, angles 80 to 99°]", "Ti2 and Ti3": "6 O at 1.87 to 2.05 Å [TiO₆ octahedron, angles 77 to 97°]", "V1": "6 O (3 at 2.21 and 3 at 2.22 Å)", "V2": "6 O (3 at 2.16 and 3 at 2.20 Å) [VO₆ octahedron, angles 77 to 102°]", "W": "6 O (3 at 2.07 and 3 at 2.13 Å) [WO₆ octahedron, angles 82 to 97°]", "P1 and P2": "4 O at 1.50 to 1.55 Å", "O1, O7 and O8": "1 P at 1.54 to 1.55 Å, 1 Ti at 2.02 to 2.09 Å and 1 V at 2.16 to 2.22 Å", "O2, O5 and O6": "1 P at 1.51 to 1.54 Å and 1 Ti at 1.87 to 1.99 Å (P–O–Ti 150 to 158°)", "O3": "1 P at 1.54 Å, 1 W at 2.13 Å and 1 V at 2.20 Å", "O4": "1 P at 1.50 Å and 1 W at 2.07 Å (P–O–W 150°)"}, "shortest_distances_of_other_pairs_Å": {"Ti–V": 2.9, "V–W": 2.91}, "lowest_mixture_of_other_formulas": [{"formula": "Ti4V(PO4)6", "space_group": "R-3", "share_of_atoms": 0.694, "formation_energy_eV_per_atom": -2.803, "structure_is_by_analogy": true}, {"formula": "VPO4", "space_group": "Cmcm", "share_of_atoms": 0.214, "formation_energy_eV_per_atom": -2.574, "structure_is_from": "the Materials Project"}, {"formula": "TiW(PO4)3", "space_group": "R3c", "share_of_atoms": 0.068, "formation_energy_eV_per_atom": -2.577, "structure_is_from": "the Materials Project"}, {"formula": "W", "share_of_atoms": 0.024}], "energy_above_that_mixture_meV_per_atom": 27}, "structure": {"cell": {"a": 8.655, "c": 20.748}, "sites": [["Ti", "3a", 0, 0, 0], ["Ti", "3a", 0, 0, 0.2114], ["Ti", "3a", 0, 0, 0.5043], ["V", "3a", 0, 0, 0.3569], ["V", "3a", 0, 0, 0.8604], ["W", "3a", 0, 0, 0.7202], ["P", "9b", 0.0074, 0.7104, 0.1074], ["P", "9b", 0.0389, 0.3685, 0.2753], ["O", "9b", 0.0086, 0.1758, 0.2774], ["O", "9b", 0.0254, 0.8278, 0.1656], ["O", "9b", 0.0218, 0.8266, 0.7876], ["O", "9b", 0.1308, 0.4543, 0.3373], ["O", "9b", 0.1313, 0.6675, 0.7121], ["O", "9b", 0.1527, 0.4742, 0.2167], ["O", "9b", 0.1654, 0.4771, 0.5995], ["O", "9b", 0.1713, 0.6835, 0.1027]], "relaxed_in": "r²SCAN+U (U = 1.4 eV on Ti, 1 eV on V and 3 eV on W)", "before_relaxation": {"source": "a calculated one from the Materials Project", "space_group": "R3", "cell": {"a": 8.729, "c": 21.14}, "sites": [["Ti", "3a", 0, 0, 0], ["Ti", "3a", 0, 0, 0.2103], ["Ti", "3a", 0, 0, 0.5007], ["V", "3a", 0, 0, 0.3546], ["V", "3a", 0, 0, 0.8591], ["W", "3a", 0, 0, 0.715], ["P", "9b", 0.0054, 0.7111, 0.1063], ["P", "9b", 0.0371, 0.3696, 0.2714], ["O", "9b", 0.0121, 0.1791, 0.2746], ["O", "9b", 0.0167, 0.821, 0.1647], ["O", "9b", 0.0186, 0.8262, 0.784], ["O", "9b", 0.1262, 0.4587, 0.3323], ["O", "9b", 0.1434, 0.672, 0.7127], ["O", "9b", 0.1439, 0.4732, 0.2124], ["O", "9b", 0.1671, 0.4836, 0.5986], ["O", "9b", 0.1712, 0.6896, 0.0992]]}}, "notes_on_the_results": {"notes": ["Through its 6 O, each Ti shares a face with 1 V, and corners with 6 P. Through its 6 O, V1 shares faces with 2 Ti, and corners with 6 P. Through its 6 O, V2 shares faces with 1 Ti and 1 W, and corners with 6 P. Through its 6 O, W shares a face with 1 V, and corners with 6 P. Through its 4 O, each P shares corners with 3 Ti, 2 V and 1 W.", "No other structure of this formula was found to lie lower.", "The lowest calculated mixture of competing phases rests on the fitted energy of W, with which that metal's compounds are usually off by 0.1 eV for each of its atoms, and seldom by over 0.3. Alloys and other metal-rich compounds of W are left out in r²SCAN+U, and one of them might lower the mixture.", "The magnetic order is undecided, since the lowest states are too close to rank with confidence.", "Occupations of the d shells' natural orbitals, out of 1 for each spin, with U = 1.4 eV on Ti and 1 eV on V and 3 eV on W: Ti1, majority 0.95, 0.20 × 2, 0.10 × 2 and minority 0.19 × 2, 0.09 × 2, 0.07; Ti2, majority 0.27 × 2, 0.18 × 3 and minority 0.27 × 2, 0.17 × 2, 0.14; Ti3, majority 0.27 × 2, 0.19 × 2, 0.17 and minority 0.26 × 2, 0.17 × 2, 0.14; V1, majority 0.99 × 2, 0.95, 0.12 × 2 and minority 0.10 × 2, 0.03, 0.02 × 2. Other sites are left out.", "The electrons with a U may settle in several states, and this is the lowest that a search found in this cell.", "The band gap is indirect, from the zone-boundary point k = (0, 0, 1.5) to the zone-boundary point k = (0, 0.5, 1). Both edges of the gap belong to the majority spin. The least direct gap within one spin lies at the zone-boundary point k = (0, 0, 1.5). Here k is in the reciprocal axes of the conventional cell."]}, "run_times": {"relaxation_and_ground_state": ["The learned potential PET-OMat, first guess at the structure, which DFT may not use (36 atoms): 14 s on 4 vCPUs (Intel Xeon).", "r²SCAN+U single point, 39 runs (spin-polarised): from 12 s (36 atoms, 50 k-points, light settings) to 2.5 min (72 atoms, 32 k-points, light settings) on 16 vCPUs (AMD EPYC), summing to 45 min.", "r²SCAN+U single point, 2 runs (36 atoms, 16 k-points, spin-polarised, light settings): 25 s each on 4 vCPUs (AMD EPYC).", "r²SCAN+U search for the lowest filling of the orbitals, 2 runs (36 atoms, 9 k-points, spin-polarised, light settings): 38 s to 11 min each on 4 vCPUs (AMD EPYC).", "r²SCAN+U relaxation, 3 runs (spin-polarised): from 56 s (36 atoms, 50 k-points, 9 steps) to 3.9 min (72 atoms, 24 k-points, 9 steps) on 16 vCPUs (AMD EPYC), summing to 7.4 min.", "r²SCAN+U single point, 2 runs (36 atoms, 50 k-points, light settings): 42 s to 2.9 min each on 16 vCPUs (AMD EPYC).", "r²SCAN+U single point with band energies, 3 runs (36 atoms, spin-polarised): from 22 s (3×3×3 k-mesh, bands at 11 k-points) to 96 s (108 k-points, bands at 71 k-points) on 16 vCPUs (AMD EPYC), summing to 2.9 min.", "r²SCAN+U+SOC single point with band energies (36 atoms, 3×3×3 k-mesh, bands at 11 k-points): 56 s on 16 vCPUs (AMD EPYC).", "Together these used 17 vCPU-hours."]}}